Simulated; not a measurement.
{"formula": "CaLaPt2", "space_group": "Amm2", "property": "orbital make-up of the electronic states", "method": {"name": "r²SCAN, with Löwdin's projections of the states", "program": "our DFT code", "known_error": "In our tests on 61 crystals, our DFT code and VASP agreed within 0.05 eV on a centre and 1 point on a share nine times in ten, but another choice of orbitals often changes a share by 10 to 60% of itself, and typically moves a centre by 0.1 eV, or by 0.3 for an early metal's d and 0.7 for a metal's p."}, "notes": ["Our DFT code projects the states on free atoms' orbitals, made orthogonal by Löwdin's method, and our own script averages over energy, so counts and shares are approximate.", "A shell's centre is the mean energy of the middle 80% of its filled states, over all its element's atoms, and its marks are the means around their 10% and 90% points. Its count includes its share of the bonds, so a formally empty shell has one too.", "Energies are from the Fermi level, and states are counted down to −12 eV, or −17 for La 5d. A shell may have gaps between its marks, so its centre is a mean and needn't be a level. Weight in a distant band can pull a mark far out, and the centre too.", "Densities of states are of both spins, and are converged to about 5%, except beside narrow peaks and in dips. Those at the Fermi level are averaged over about 0.1 eV, so beside a steep edge they take in its tail.", "The rest of the states lies in shells that aren't named, such as most elements' outer s, or in no orbital, as between the atoms. Most metals' empty p shells aren't projected on, so their neighbours' counts and shares take in part of that weight.", "The empty d shell of Ca is projected on for the shares, and not for the counts.", "The d shells of Ca and La are wide enough to take in part of the neighbours' states, so their weight in the filled states and at the Fermi level can be too high.", "The f shell of La is empty in the free atom, so its count is mixed in from other states, and its weight in the filled states and at the Fermi level depends much on the projection.", "These states are calculated without spin–orbit coupling, which would split Pt 5d."], "values": {"filled_shells": {"La 5d": {"electrons_per_atom": 2.1, "centre_eV": -2.97, "lower_mark_eV": -4.8, "upper_mark_eV": -0.6}, "La 4f": {"electrons_per_atom": 0.2, "centre_eV": -2.51, "lower_mark_eV": -4.2, "upper_mark_eV": -0.6}, "Pt 5d": {"electrons_per_atom": 9.2, "centre_eV": -3.17, "lower_mark_eV": -4.3, "upper_mark_eV": -2.0}}, "states_at_the_fermi_level_per_eV_per_atom": 0.48, "mean_states_per_eV_per_atom_in_ranges_from_the_fermi_level": {"−1.5 to 0 eV": 0.23, "−0.3 to 0 eV": 0.37, "0 to 0.3 eV": 0.62, "0 to 1.5 eV": 0.75}, "shares_at_the_fermi_level_percent": {"La 5d": 38, "Ca 3d": 14, "Pt 5d": 11, "La 4f": 4, "the rest": 33}, "states_at_the_fermi_level_per_eV_per_atom_of_its_element": {"Ca 3d": 0.28, "La 5d": 0.72, "La 4f": 0.069, "Pt 5d": 0.11}}, "structure": {"cell": {"a": 4.428, "b": 3.989, "c": 10.883}, "sites": [["Ca", "2a", 0, 0, 0], ["La", "2b", 0.5, 0, 0.28], ["Pt", "2a", 0, 0, 0.7208], ["Pt", "2b", 0.5, 0, 0.5541]], "relaxed_in": "r²SCAN", "starting_structure": "a calculated one from the Alexandria database"}, "ground_state": {"method": "r²SCAN", "program": "our DFT code", "energy_above_hull_meV_per_atom": 0, "magnetic_order": "none"}, "notes_on_the_results": {"notes": ["Within 1.5 eV of the Fermi level the density of states, per eV and atom and averaged over about 0.1 eV, is highest (0.97) at +1.40 eV. Within 1.5 eV of the Fermi level it is lowest (0.020) at −1.15 eV."]}, "run_times": {"this_property": ["Our DFT code, r²SCAN single point with density of states, 2 runs (4 atoms, 800 k-points, 4,860-point k-mesh for the density of states): 22 to 27 s each on 16 vCPUs (AMD EPYC).", "Of these, the runs added for the analysis of the shells (methods run: r²SCAN) used 5.9 vCPU-minutes.", "Of these, the runs added for the analysis of the Fermi level (methods run: r²SCAN) used 7.2 vCPU-minutes.", "A calculation may also rest on runs that weren't added for it."]}}